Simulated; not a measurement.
{"formula": "Ca2TaMoO6", "space_group": "P2_1/c", "property": "magnetic ground state among collinear orders", "method": {"name": "r²SCAN+U (U = 2.7 eV on Mo)", "program": "dft", "known_error": "On oxides and halides with a U in our tests, it told rightly whether a magnet has a net moment or is an antiferromagnet in 158 of 184, missed measured ordered moments by 0.3 μB on average, and gave an order to 10 of 11 that really have none. Its competing phases and elements may have used any of our builds. Put on one zero, their energies agreed within 0.13 meV per atom in nine of ten, but about one magnetic run in fifty ended in another state."}, "notes": ["The moments are spins alone, and a site's is that within a sphere whose radius is about 0.4 of its atom's shortest bond. That holds only a third to three quarters of a 4d or 5d ion's spin.", "The values with spin–orbit coupling rest on a further run, with no atom moved and the spins started along c. All the others leave it out.", "The gap in r²SCAN+U may be too narrow, but a U on Mo or W can also open a gap in a crystal that is really a metal."], "caution": "Some of these results are doubtful; see the notes after them.", "structure": {"cell": {"a": 5.488, "b": 5.68, "c": 9.567, "beta": 124.73}, "sites": [["Ca", "4e", 0.2342, 0.0529, 0.7476], ["Mo", "2a", 0, 0, 0], ["Ta", "2d", 0.5, 0, 0.5], ["O", "4e", 0.1592, 0.1931, 0.4517], ["O", "4e", 0.2532, 0.7122, 0.4434], ["O", "4e", 0.3595, 0.0376, 0.2585]], "relaxed_in": "r²SCAN+U (U = 2.7 eV on Mo)", "starting_structure": "a guess, made by putting other elements into a known structure and scaling its cell"}, "values": {"magnetic_order": "antiferromagnetic", "kind_of_order_is_decided_in_this_method": true, "net_moment_μB_per_formula_unit": 0.0, "site_moments_μB": {"Mo": [1.7, -1.7]}, "with_spin_orbit": {"sizes_of_spin_moments_μB": {"Mo": 1.7}}, "without_it_on_the_same_k_points": {"sizes_of_spin_moments_μB": {"Mo": 1.7}}, "list_of_orders": [{"order": "spins opposed in none of the Mo–Mo pairs at 5.49 Å, half at 5.56 Å and all at 5.68 Å", "energy_meV_per_magnetic_atom": -14.3}, {"order": "the ground state's order (spins opposed in none of the Mo–Mo pairs at 5.49 Å, all at 5.56 Å and none at 5.68 Å)", "energy_meV_per_magnetic_atom": -14.1}, {"order": "spins opposed in all of the Mo–Mo pairs at 5.49 Å, half at 5.56 Å and all at 5.68 Å", "energy_meV_per_magnetic_atom": -13.3}, {"order": "spins opposed in all of the Mo–Mo pairs at 5.49 Å, none at 5.56 Å and none at 5.68 Å", "energy_meV_per_magnetic_atom": -12.4}, {"order": "parallel spins", "energy_meV_per_magnetic_atom": 0}]}, "ground_state": {"method": "r²SCAN+U", "program": "dft", "energy_above_hull_meV_per_atom": 0}, "notes_on_the_results": {"notes": ["By their coarse meshes of k-points, the list's energies can be several meV off.", "With no atom moved, an order that alternates from cell to cell lies 0.9 meV per Mo lower than the order that the search found.", "Spins are parallel out to 5.49 Å, and opposed in all of the Mo–Mo pairs at 5.56 Å and in all at 5.58 Å. The spins form alternating (001) layers, 3.9 Å apart.", "This is the lowest state found from nine collinear starts. The list's distances and energies, per Mo, are from rougher runs with fewer k-points, on the structure relaxed from parallel spins. With the full k-points, and relaxed only where that promised a gain, this state lies 14.1 meV per Mo below parallel spins. Relaxing this order promised next to no gain, so its structure is the one to which the parallel start relaxed. The order that is lowest in the list has no final run to set against this one, so the pattern of the opposed spins is in doubt. In rougher runs, whose k-points may differ, another magnetic order lies only 0.2 meV per Mo below the one that is given, and has a gap in r²SCAN+U that is about 0.3 eV wider. The list leaves out further states, from −11.8 up."]}}